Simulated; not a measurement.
{"material": "amorphous SiO₂/largely crystalline HfO₂ with an oxide layer of 75% Ce and 25% Sr", "family": "dipole layers between amorphous silica and largely crystalline hafnia", "design": {"dopant": "Sr", "codopant": "Ce", "share": 75}, "added_cations_1e14_per_cm2": {"Ce": 5.44, "Sr": 1.81}, "method": "Learned potentials made this structure. NEP89 quenched the two films, and PET-MAD relaxed them, and then, with every mass set to 25 u, melted the middle of the stack at 5000 K, held it at 3200 K for 4.5 ps, cooled it to 1400 K in 9 ps and then to 100 K, and relaxed it. r²SCAN at 500 eV (PAW, Γ point, dipole correction) then relaxed it for up to 12 steps, towards 0.12 eV/Å. Atoms tagged 0 stayed where the potentials put them, and those tagged 2 moved as one body. The undoped stacks' and crystalline oxides' values were calculated beforehand in the DFT code, with the same PAW files. A threshold shift is the vacuum step of a blank, which is the same stack with a layer of HfO₂, less this stack's.", "check_against_measurements": "This method missed its check: for six elements, differences between mean shifts were 0.32 V off, where 0.25 was allowed and predicting no change gives 0.44. That supports a large change's direction, and not its size. The other quantities are unchecked. No measured shift was compared for Ce. Measured with Sr alone, in other stacks: the most negative of five caps of unknown dose (Kirsch et al., Applied Physics Letters, 2008), whose shifts were 0.25 to 0.6 V in size (Sivasubramani et al., VLSI Symposium 2007).", "limits": "There is no silicon channel, gate metal or fixed charge, and the layer was put at the interface by hand. The potentials have no explicit long-range electrostatics. PET-MAD's energies favour large dipoles more than r²SCAN's do, so it probably exaggerates differences between layers. The slab's free faces can set its gap. The melt's height is fixed by an assumed volume for each oxide, which the added thickness mostly repeats.", "note": "This is one small glass. Its step scatters from glass to glass by 0.6 to 1.2 V, depending on the layer, so only the mean of many is a prediction. A state's shares are as the DFT code divides it among the atoms, and another division would give other shares.", "zero_of_the_shifts": "The blank only adds HfO₂ to HfO₂, which should shift nothing, yet its vacuum step lies 0.26 ± 0.05 V from that of the stack with no layer, for an unknown cause. So the zero of these shifts is unsure by about that much, and those from the blank were mostly more negative than the measured ones.", "threshold_shift_of_all_cells_V": {"mean": -0.599, "standard_error": 0.063, "cells": 122, "mean_from_the_stack_with_no_layer": -0.347}, "r2SCAN": {"vacuum_step_hafnia_less_silica_eV": -0.66, "slab_gap_eV": 0.892, "highest_filled_state_shares": {"O": 0.93, "Si": 0.03, "Hf": 0.0, "Ce": 0.02, "Sr": 0.01}, "lowest_empty_state_shares": {"O": 0.04, "Si": 0.0, "Hf": 0.0, "Ce": 0.96, "Sr": 0.0}, "threshold_shift_V": -0.485, "largest_force_left_eV_per_angstrom": 0.088, "dopants": {"Ce": {"effective_coordination_number": 4.97, "oxygen_bond_angstrom": 2.215, "share_of_its_oxygens_on_Si": 0.56, "share_of_its_oxygens_on_Hf": 0.4}, "Sr": {"effective_coordination_number": 4.97, "oxygen_bond_angstrom": 2.544, "share_of_its_oxygens_on_Si": 0.64, "share_of_its_oxygens_on_Hf": 0.64}}, "Si_O_Si_bridges": 38, "oxygens_on_one_Si": 20, "O_O_bonds": 0}, "structure_from_the_learned_potentials": {"cell_angstrom": [10.5, 10.5, 29.0], "elements": "O O O O O O O O O Si O O Si Si O Si Si Si O O O O O O O Si O O O O O Si O O O O O O O O O O Si Si Si O Si O O O Si O O O Si Si O O Si Si Si O Si O Si Si O O Si O Si Si O Hf O O Hf Hf Hf O O Hf Hf O O O O Hf O O O O Hf Hf Hf Hf Hf O O O O Hf Hf O O O Hf O Hf O O O Hf Hf O O Hf O O Hf O Hf O O O Hf Hf O O O O O O Hf O O O O O O O O O O O O O O O O Ce O O O O Ce O O Ce O O Ce Sr Ce Sr Ce", "tags": "0110111011010100010100100010011100100001110011011111110100010000010011112111221212211112112211111122211222221222112122222212122111112212221211111111111111111111111111", "positions_angstrom": [[2.528, 2.356, 7.635], [5.31, 1.445, 10.54], [8.95, 9.495, 10.742], [9.384, 2.866, 5.362], [10.366, 0.871, 11.869], [10.458, 5.064, 12.156], [9.129, 9.659, 13.532], [5.701, 1.542, 8.021], [6.301, 1.975, 14.676], [1.677, 8.124, 9.775], [9.777, 0.232, 5.632], [2.364, 7.331, 10.946], [1.121, 2.605, 8.409], [8.183, 9.397, 12.238], [4.651, 5.591, 5.093], [5.046, 5.304, 8.247], [5.757, 1.38, 6.408], [9.201, 8.596, 9.389], [10.267, 6.33, 7.448], [5.258, 4.34, 14.001], [6.161, 8.542, 7.75], [0.676, 4.146, 8.253], [0.512, 6.135, 15.996], [8.3, 8.687, 6.081], [2.06, 7.514, 8.233], [2.782, 2.344, 6.017], [5.818, 9.234, 10.232], [6.246, 7.569, 5.307], [6.214, 5.723, 7.215], [1.832, 9.756, 10.059], [4.896, 10.237, 12.543], [9.087, 4.759, 11.318], [2.756, 3.814, 5.329], [6.211, 10.37, 5.933], [1.689, 2.95, 12.354], [10.495, 1.789, 7.568], [9.468, 9.701, 8.087], [2.093, 6.323, 5.924], [4.251, 1.66, 5.795], [7.318, 0.328, 11.9], [0.955, 2.101, 9.885], [0.032, 7.8, 9.7], [6.706, 8.83, 6.253], [8.045, 3.649, 5.949], [5.799, 0.03, 11.248], [3.96, 1.947, 13.615], [3.29, 5.213, 5.911], [9.102, 7.226, 14.399], [7.198, 8.185, 12.444], [5.262, 6.619, 9.3], [3.943, 0.314, 13.761], [5.386, 3.939, 9.143], [0.523, 8.938, 15.48], [1.82, 5.16, 13.926], [1.117, 7.121, 6.962], [4.931, 2.892, 14.593], [1.428, 1.684, 5.368], [7.371, 4.934, 5.121], [9.78, 4.975, 8.214], [0.859, 4.081, 13.121], [6.162, 5.963, 5.61], [6.855, 2.518, 5.972], [9.676, 9.382, 6.516], [8.59, 4.231, 7.389], [10.389, 1.69, 5.936], [6.226, 7.966, 9.24], [3.717, 4.89, 7.441], [0.492, 8.458, 6.271], [1.762, 5.238, 15.582], [9.275, 5.09, 9.737], [5.956, 2.414, 9.335], [9.525, 8.724, 14.858], [3.596, 9.074, 23.907], [4.89, 7.037, 16.201], [4.74, 7.292, 14.204], [1.729, 3.773, 16.253], [1.847, 2.674, 23.477], [1.848, 7.923, 23.475], [0.096, 2.394, 16.236], [7.099, 6.634, 23.844], [3.64, 0.307, 20.258], [3.596, 5.259, 22.377], [5.347, 7.922, 23.476], [10.422, 3.383, 14.293], [4.255, 2.805, 16.127], [4.991, 5.713, 17.789], [7.238, 5.217, 20.27], [0.101, 0.009, 22.376], [8.596, 6.077, 18.268], [4.918, 3.575, 19.157], [0.095, 3.824, 23.901], [5.346, 9.389, 22.087], [1.776, 1.158, 19.698], [4.819, 9.197, 19.166], [5.72, 1.868, 19.73], [0.055, 9.481, 17.462], [3.493, 4.175, 17.671], [7.962, 4.557, 14.562], [0.098, 6.635, 23.843], [3.598, 1.384, 23.849], [1.848, 4.138, 22.085], [5.418, 5.911, 19.724], [3.212, 0.933, 16.81], [8.849, 9.393, 22.083], [1.849, 1.412, 21.895], [8.85, 6.664, 21.889], [8.847, 2.672, 23.47], [0.098, 9.076, 23.901], [8.968, 0.95, 19.634], [7.094, 3.822, 23.896], [5.344, 1.41, 21.889], [7.098, 1.383, 23.84], [9.141, 4.154, 19.303], [1.816, 6.635, 19.687], [5.347, 6.661, 21.892], [1.598, 1.157, 15.812], [5.345, 2.673, 23.47], [8.846, 4.141, 22.082], [8.853, 1.413, 21.887], [0.097, 5.258, 22.375], [1.85, 6.66, 21.892], [7.097, 0.006, 22.374], [8.807, 9.505, 18.768], [3.597, 3.825, 23.903], [10.072, 0.974, 17.771], [7.096, 5.258, 22.375], [3.597, 0.007, 22.381], [10.447, 5.525, 20.243], [4.307, 10.47, 15.292], [7.853, 7.687, 9.335], [3.57, 5.49, 20.369], [4.959, 8.735, 17.228], [1.85, 9.387, 22.083], [8.848, 7.925, 23.472], [7.02, 0.24, 20.271], [3.597, 6.633, 23.847], [0.098, 1.383, 23.847], [5.345, 4.139, 22.081], [0.415, 7.923, 18.774], [7.098, 9.074, 23.9], [8.915, 1.57, 15.41], [3.394, 7.936, 19.455], [7.654, 2.563, 19.303], [8.732, 9.128, 16.23], [5.189, 0.701, 18.182], [9.547, 3.825, 17.361], [2.022, 5.264, 18.372], [2.031, 10.292, 18.097], [6.268, 7.813, 19.548], [0.198, 0.029, 20.305], [9.249, 1.399, 10.251], [10.364, 2.596, 19.795], [2.665, 2.326, 18.309], [8.906, 3.146, 11.614], [3.208, 5.815, 16.04], [8.225, 2.599, 13.803], [2.518, 10.201, 13.282], [6.76, 6.623, 15.764], [6.601, 6.25, 13.511], [7.755, 5.457, 11.87], [7.552, 2.356, 9.498], [8.699, 7.573, 19.703], [2.465, 7.597, 13.21], [8.914, 5.775, 16.091], [6.757, 0.071, 16.268], [1.946, 0.954, 11.546]]}, "structure_after_r2SCAN": {"cell_angstrom": [10.5, 10.5, 29.0], "elements": "O O O O O O O O O Si O O Si Si O Si Si Si O O O O O O O Si O O O O O Si O O O O O O O O O O Si Si Si O Si O O O Si O O O Si Si O O Si Si Si O Si O Si Si O O Si O Si Si O Hf O O Hf Hf Hf O O Hf Hf O O O O Hf O O O O Hf Hf Hf Hf Hf O O O O Hf Hf O O O Hf O Hf O O O Hf Hf O O Hf O O Hf O Hf O O O Hf Hf O O O O O O Hf O O O O O O O O O O O O O O O O Ce O O O O Ce O O Ce O O Ce Sr Ce Sr Ce", "tags": "0110111011010100010100100010011100100001110011011111110100010000010011112111221212211112112211111122211222221222112122222212122111112212221211111111111111111111111111", "positions_angstrom": [[2.528, 2.356, 7.635], [5.396, 1.456, 10.54], [8.956, 9.469, 10.704], [9.384, 2.866, 5.362], [10.322, 0.889, 11.886], [10.458, 5.009, 12.138], [9.18, 9.54, 13.47], [5.701, 1.542, 8.021], [6.385, 1.85, 14.539], [1.67, 8.12, 9.774], [9.777, 0.232, 5.632], [2.362, 7.358, 10.96], [1.121, 2.605, 8.409], [8.196, 9.32, 12.198], [4.651, 5.591, 5.093], [5.046, 5.304, 8.247], [5.757, 1.38, 6.408], [9.209, 8.561, 9.363], [10.267, 6.33, 7.448], [5.27, 4.22, 13.874], [6.161, 8.542, 7.75], [0.676, 4.146, 8.253], [0.599, 6.001, 15.973], [8.3, 8.687, 6.081], [2.06, 7.514, 8.233], [2.782, 2.344, 6.017], [5.874, 9.245, 10.178], [6.246, 7.569, 5.307], [6.214, 5.723, 7.215], [1.774, 9.76, 10.02], [4.907, 10.155, 12.443], [9.095, 4.723, 11.286], [2.756, 3.814, 5.329], [6.211, 10.37, 5.933], [1.747, 2.95, 12.258], [10.495, 1.789, 7.568], [9.468, 9.701, 8.087], [2.093, 6.323, 5.924], [4.251, 1.66, 5.795], [7.356, 0.282, 11.894], [0.947, 2.074, 9.874], [0.034, 7.769, 9.69], [6.706, 8.83, 6.253], [8.045, 3.649, 5.949], [5.847, 0.015, 11.206], [3.998, 1.834, 13.532], [3.29, 5.213, 5.911], [9.257, 7.056, 14.239], [7.186, 8.138, 12.396], [5.257, 6.62, 9.296], [3.988, 0.206, 13.684], [5.41, 3.939, 9.135], [0.681, 8.772, 15.287], [1.861, 5.084, 13.885], [1.117, 7.121, 6.962], [5.013, 2.766, 14.481], [1.428, 1.684, 5.368], [7.371, 4.934, 5.121], [9.78, 4.975, 8.214], [0.898, 4.034, 13.069], [6.162, 5.963, 5.61], [6.855, 2.518, 5.972], [9.676, 9.382, 6.516], [8.59, 4.231, 7.389], [10.389, 1.69, 5.936], [6.246, 7.946, 9.224], [3.717, 4.89, 7.441], [0.492, 8.458, 6.271], [1.859, 5.117, 15.553], [9.306, 5.091, 9.726], [6.002, 2.422, 9.316], [9.657, 8.54, 14.732], [3.786, 8.872, 23.747], [5.0, 6.896, 16.108], [4.768, 7.194, 14.125], [1.84, 3.625, 16.157], [2.037, 2.471, 23.317], [2.038, 7.72, 23.314], [0.252, 2.21, 16.127], [7.289, 6.431, 23.683], [3.844, 0.108, 20.1], [3.786, 5.056, 22.216], [5.537, 7.719, 23.315], [10.492, 3.273, 14.224], [4.381, 2.679, 16.022], [5.162, 5.54, 17.65], [7.441, 5.031, 20.102], [0.29, -0.193, 22.216], [8.762, 5.898, 18.087], [5.135, 3.396, 19.006], [0.285, 3.622, 23.74], [5.536, 9.187, 21.927], [1.947, 0.96, 19.568], [5.051, 9.021, 19.045], [5.898, 1.681, 19.586], [0.243, 9.287, 17.322], [3.662, 4.004, 17.584], [8.012, 4.372, 14.345], [0.288, 6.432, 23.683], [3.788, 1.182, 23.689], [2.038, 3.936, 21.925], [5.601, 5.723, 19.579], [3.381, 0.776, 16.721], [9.039, 9.19, 21.923], [2.039, 1.209, 21.735], [9.04, 6.461, 21.729], [9.037, 2.469, 23.31], [0.288, 8.874, 23.741], [9.144, 0.763, 19.488], [7.284, 3.62, 23.736], [5.534, 1.208, 21.729], [7.288, 1.18, 23.68], [9.3, 3.968, 19.148], [2.011, 6.457, 19.547], [5.537, 6.458, 21.731], [1.786, 1.014, 15.684], [5.535, 2.47, 23.31], [9.036, 3.939, 21.922], [9.043, 1.211, 21.727], [0.286, 5.055, 22.215], [2.04, 6.458, 21.731], [7.287, -0.196, 22.214], [9.017, 9.321, 18.624], [3.787, 3.623, 23.742], [10.287, 0.788, 17.636], [7.286, 5.056, 22.214], [3.787, -0.195, 22.22], [10.622, 5.349, 20.078], [4.428, 10.319, 15.176], [7.87, 7.649, 9.297], [3.751, 5.256, 20.196], [5.168, 8.591, 17.105], [2.04, 9.184, 21.923], [9.038, 7.722, 23.311], [7.184, 0.02, 20.099], [3.787, 6.431, 23.686], [0.287, 1.181, 23.686], [5.535, 3.937, 21.92], [0.615, 7.745, 18.633], [7.288, 8.872, 23.74], [9.057, 1.363, 15.308], [3.645, 7.727, 19.329], [7.833, 2.37, 19.164], [8.898, 8.916, 16.123], [5.363, 0.54, 18.024], [9.644, 3.629, 17.193], [2.175, 5.112, 18.222], [2.206, 10.108, 17.955], [6.502, 7.614, 19.391], [0.374, -0.162, 20.154], [9.272, 1.351, 10.206], [10.53, 2.42, 19.638], [2.838, 2.164, 18.214], [8.906, 3.108, 11.53], [3.317, 5.69, 15.952], [8.349, 2.392, 13.702], [2.551, 10.115, 13.213], [6.848, 6.466, 15.592], [6.561, 6.106, 13.385], [7.742, 5.437, 11.732], [7.603, 2.352, 9.427], [8.884, 7.369, 19.541], [2.421, 7.539, 13.265], [9.001, 5.559, 15.902], [6.912, -0.105, 16.118], [1.945, 0.919, 11.556]]}, "run_times": ["melt and quench of 2 cells with the learned potential PET-MAD, 64 runs (166 atoms): 2,033 to 5,588 s each on 4 vCPUs (AMD EPYC, Intel Xeon).", "r²SCAN relaxation, 128 runs (166 atoms): 487 to 14,001 s each on 16 vCPUs (AMD EPYC, Intel Xeon).", "HSE06 single point, 4 runs (166 atoms): 531 to 1,068 s each on 16 vCPUs (AMD EPYC, Intel Xeon)."]}